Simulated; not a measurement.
{"formula": "Rb4I2BrCl", "space_group": "P2/m", "property": "spin–orbit splittings at the band edges", "method": {"name": "r²SCAN with spin–orbit coupling", "program": "dft", "known_error": "In our tests on 11 semiconductors with no atom heavier than tellurium, r²SCAN's split-off energies were typically 5% under the measured ones (in Carrier and Wei, arXiv:cond-mat/0403409), while its gaps are usually too narrow, and its spin splittings have had only one test against measurement (Sakano et al., arXiv:1205.3005)."}, "notes": ["The bands, and so the gap, were made self-consistent with spin–orbit coupling, with no atom moved.", "The crystal has an inversion, which with time reversal keeps every level twofold, so no band's spins are split.", "The remaining notes are on the crystal's structure and ground state.", "The gap of a halide in r²SCAN+rVV10 is typically 25 to 35% too narrow, by our tests.", "With spin–orbit coupling a gap in r²SCAN+rVV10 is usually too narrow, so it needn't be nearer the real one than the gap without."], "values": {"r²SCAN_gap_without_the_coupling_eV": 4.4, "r²SCAN_gap_with_the_coupling_eV": 4.12, "valence_top_at": "Γ", "conduction_bottom_at": "Γ", "valence_spin_splitting_meV": 0, "valence_spin_splitting_coefficient_α_eV_Å": 0, "conduction_spin_splitting_meV": 0, "conduction_spin_splitting_coefficient_α_eV_Å": 0}, "structure": {"cell": {"a": 8.558, "b": 4.94, "c": 8.588, "beta": 109.39}, "sites": [["Rb", "2m", 0.2483, 0, 0.7277], ["Rb", "2n", 0.264, 0.5, 0.2756], ["I", "1a", 0, 0, 0], ["I", "1e", 0.5, 0.5, 0], ["Br", "1f", 0, 0.5, 0.5], ["Cl", "1g", 0.5, 0, 0.5]], "relaxed_in": "r²SCAN+rVV10", "starting_structure": "a calculated one from the Alexandria database"}, "ground_state": {"method": "r²SCAN+rVV10", "program": "dft", "energy_above_hull_meV_per_atom": 13, "magnetic_order": "none"}, "notes_on_the_results": {"notes": ["Without the coupling, neither edge is a threefold level that lies clear of the other bands, so no split-off energy is given."]}, "run_times": {"this_property": ["r²SCAN single point, 2 runs (8 atoms): 7 s (32 k-points) and 16 s (120 k-points) on 4 vCPUs (Intel Xeon).", "r²SCAN single point with band energies, 2 runs (8 atoms, 32 k-points): 8 s (bands at 5 k-points) and 25 s (bands at 68 k-points) on 4 vCPUs (Intel Xeon).", "r²SCAN+SOC single point with band energies (8 atoms, 32 k-points, with a search for the band edges over many further k-points): 17 s on 16 vCPUs (Intel Xeon).", "Together these used 8.3 vCPU-minutes."]}}